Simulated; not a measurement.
{"material": "LaSi on InAlP₂(001)", "family": "semiconductors under one contact", "design": {"semiconductor": "InAlP2", "face": "(001)", "contact": "LaSi"}, "name": "LaSi on InAlP₂(001)", "semiconductor": "InAlP2", "semiconductor_face": "(001)", "contact": "LaSi", "contact_structure": "FeB type", "contact_space_group": "Pnma", "spin": "none, so any magnetic order is left out", "terminating_element": null, "segregated_element": null, "method": "Periodic cells of alternating semiconductor and contact, each with two interfaces and its own orientation of the contact, which takes the strain. The learned potential PET-MAD chose each cell's endings and arrangement. Our DFT code then relaxed all but the semiconductor's middle in r²SCAN (PAW, 480 eV). A barrier joins r²SCAN's Fermi level to the bulk's HSE06 band edges through the electrostatic potential in that middle, with spin–orbit coupling in the valence edge. It and the interface energy are means of the cell's two interfaces. The interface energy is against the bulk semiconductor and the strained contact, whose strain energy is the learned potential's, at the chemical potentials given, which are in the middle of any range that is left free, and against the pure element for any added atoms. That with no reservoir has each cell at the potentials that favour it least, of those that the two crystals allow with the difference between the two mixed elements held as given. A relaxation has settled once its forces are under 0.12 eV/Å and the next step promises under 0.03 eV, or once they are under 0.35 eV/Å and two steps have gained under 0.03 eV.", "check_against_measurements": {"summary": "The calculated electron barriers were compared with 84 published values, for cleanly laid metals and a few silicides on 16 semiconductors, and their difference between two semiconductors under one contact was 0.42 eV off (root mean square), or 0.38 eV without two partly finished cases. Diamond, SiC, GaN and ZnO were then set aside, as their barriers had been 0.6 to 1.2 eV off in separate checks of changing the contact, and on the other eleven it was 0.30 eV off, against 0.58 eV for predicting none, with barriers that were 0.16 eV too low on average, and nearly 0.4 eV on ZnS, ZnTe and CdTe. The difference between two contacts on one III–V crystal was worse than predicting none, and so was that between two nitrides or other such compounds on Si or Ge. On Ge, counting a later comparison, six of the seven contacts that were calculated under 0.35 eV measure 0.49 to 0.60. The ordered alloys, InAs, GaSb, AlSb, AlP, BP, BAs, BeTe, CdSe, the polar faces of CdS, compound contacts on any of these but Si and Ge, hole barriers, interface energies and the effect of changing the face are unchecked.", "properties": {"electron barrier": {"bar": "missed, with an error in a change of 0.42 eV, against a bar of 0.40 and 1.50 for predicting no change, once two partly finished cases are counted", "least_change_taken_as_resolved": "0.45 eV"}}, "failed": {"a barrier's change between two contacts on one III–V crystal": "an error in a change of 0.22 eV, against a bar of 0.40 and 0.17 for predicting no change", "a barrier's change between two nitrides or other such compounds on Si or Ge": "an error in a change of 0.36 eV, against a bar of 0.40 and 0.26 for predicting no change"}}, "notes": ["every interface is clean and at 0 K; the search lets the outer 3 to 4 Å of each crystal mix, which for a reactive metal can take up most or all of the contact, as that may be only 11 Å thick", "the search is short and can miss the lowest arrangement, and the barriers have no image lowering or band bending", "the k-mesh is shifted to leave out the zone's centre, so states at a band's very edge aren't sampled; a negative barrier means that the Fermi level lies in the band, and its size is rough", "VASP supplied the band edges' small steps from the k-mesh to the true extrema, and the spin–orbit shift", "the two mixed elements' chemical potentials differ as the energies of formation of InP and AlP do, or as nearly as the contact allows", "InAlP₂ is an ordered crystal, which stands for the alloy with equal parts"], "caution": "Some of these results are doubtful; see the notes after them.", "electron_barrier_eV": 0.81, "hole_barrier_eV": 1.42, "hse06_band_gap_eV": 2.23, "interface_energy_J_per_m2": -0.75, "interface_energy_with_no_reservoir_J_per_m2": 0.01, "values_are": "means over the cells", "cells_without_a_result": 0, "barrier_standard_error_eV": 0.17, "barrier_standard_error_is": "from these cells' scatter", "chemical_potentials_against_the_elements_eV": {"In": -0.36, "Al": -1.1, "P": -0.36, "La": -0.8, "Si": -0.8}, "cells": [{"contact_face": "(001)", "contact_strains_percent": [0.0, -5.5], "area_angstrom2": 64.4, "formula": "Al16In16La21P39Si16", "electron_barrier_eV": 0.98, "hole_barrier_eV": 1.25, "interface_energy_J_per_m2": -0.98, "rough_electron_barriers_at_the_semiconductors_upper_and_lower_faces_from_the_field_in_its_middle_eV": [0.73, 1.23], "k_mesh": [4, 4, 1], "largest_force_eV_per_angstrom": 0.089, "relaxation_settled": true, "thickest_mixed_layer_angstrom": 2.6, "contact_atoms": 37, "contact_atoms_over_3.6_angstrom_from_the_semiconductors": 20, "structure_from_the_learned_potential": {"lattice_angstrom": [[8.024, 0.0, 0.0], [0.0, 8.024, 0.0], [-2.28, 1.453, 40.2]], "species": ["La", "La", "Si", "Si", "Si", "Si", "La", "La", "P", "P", "La", "La", "P", "P", "P", "La", "In", "In", "In", "In", "P", "P", "P", "P", "Al", "Al", "Al", "Al", "P", "P", "P", "P", "In", "In", "In", "In", "P", "P", "P", "P", "Al", "Al", "Al", "Al", "P", "P", "P", "P", "In", "In", "In", "In", "P", "P", "P", "P", "Al", "Al", "Al", "Al", "P", "P", "P", "P", "In", "In", "In", "In", "P", "P", "P", "P", "Al", "Al", "Al", "Al", "P", "P", "P", "P", "La", "La", "P", "P", "La", "La", "Si", "Si", "Si", "Si", "La", "La", "La", "La", "Si", "Si", "Si", "Si", "La", "La", "La", "La", "Si", "Si", "Si", "Si", "La", "La"], "cartesian_positions_angstrom": [[4.293, 5.678, -16.231], [0.27, 5.655, -16.228], [2.273, 3.329, -16.178], [6.28, 3.322, -16.16], [4.264, 2.814, -14.99], [0.277, 2.746, -14.974], [6.262, 0.491, -14.25], [2.3, 0.498, -14.211], [4.327, 6.447, -13.445], [0.306, 6.523, -13.496], [6.298, 4.363, -12.888], [2.228, 4.399, -12.918], [4.258, 2.24, -12.832], [0.288, 2.195, -12.769], [5.256, 7.226, -11.63], [7.951, 7.976, -10.859], [5.93, 2.536, -9.914], [2.243, 5.919, -9.968], [2.109, 2.892, -9.777], [5.88, 5.438, -9.695], [0.037, 1.986, -8.418], [4.01, 2.007, -8.305], [8.051, 6.075, -8.382], [3.989, 5.969, -8.13], [0.003, 4.026, -7.056], [4.027, 0.017, -6.992], [0.016, 0.021, -7.01], [4.006, 3.956, -6.907], [6.036, 0.013, -5.702], [6.052, 4.004, -5.693], [2.014, 0.006, -5.702], [1.967, 3.998, -5.685], [6.018, 6.018, -4.14], [6.018, 2.006, -4.14], [2.006, 6.018, -4.14], [2.006, 2.006, -4.14], [0.0, 6.018, -2.588], [0.0, 2.006, -2.588], [4.012, 6.018, -2.588], [4.012, 2.006, -2.588], [0.0, 0.0, -1.294], [8.024, 4.012, -1.294], [4.012, 8.024, -1.294], [4.012, 4.012, -1.294], [6.018, 0.0, 0.0], [6.018, 4.012, 0.0], [2.006, 0.0, 0.0], [2.006, 4.012, 0.0], [6.018, 6.018, 1.552], [6.018, 2.006, 1.552], [2.006, 6.018, 1.552], [2.006, 2.006, 1.552], [0.0, 6.018, 3.104], [0.0, 2.006, 3.104], [4.012, 6.018, 3.104], [4.012, 2.006, 3.104], [0.0, 0.0, 4.398], [8.024, 4.012, 4.398], [4.012, 8.024, 4.398], [4.012, 4.012, 4.398], [6.018, 0.008, 5.706], [6.018, 3.991, 5.699], [2.006, 0.008, 5.706], [2.006, 3.991, 5.699], [6.014, 6.008, 7.214], [2.002, 6.008, 7.214], [6.013, 2.003, 7.268], [2.001, 2.003, 7.268], [4.008, 6.012, 8.771], [8.02, 6.012, 8.771], [4.007, 1.988, 8.86], [8.019, 1.988, 8.86], [8.02, 4.044, 10.057], [4.008, 4.044, 10.057], [4.009, 7.96, 10.138], [8.02, 7.96, 10.138], [6.014, 3.897, 11.419], [2.002, 3.897, 11.419], [2.002, 7.961, 11.511], [6.014, 7.961, 11.511], [8.019, 2.062, 12.936], [4.007, 2.062, 12.936], [6.007, 4.301, 13.581], [1.995, 4.301, 13.581], [4.003, 6.443, 13.449], [8.015, 6.443, 13.449], [1.999, 0.363, 14.874], [6.011, 0.363, 14.874], [4.004, 0.821, 16.125], [8.016, 0.821, 16.125], [6.013, 3.181, 16.198], [2.001, 3.182, 16.198], [6.013, 6.963, 17.64], [2.001, 6.962, 17.64], [8.017, 4.679, 18.03], [4.006, 4.679, 18.032], [6.011, 4.106, 19.296], [1.999, 4.108, 19.295], [8.021, 1.773, 19.225], [4.007, 1.773, 19.225], [8.018, 5.797, 20.952], [4.006, 5.794, 20.957], [6.01, 0.096, 20.882], [1.999, 0.094, 20.89], [8.019, 0.672, 22.207], [4.006, 0.675, 22.205], [6.012, 2.968, 22.395], [1.998, 2.98, 22.392]]}, "structure_relaxed_in_r2scan": {"lattice_angstrom": [[8.024, 0.0, 0.0], [0.0, 8.024, 0.0], [-2.298, 1.441, 40.288]], "species": ["La", "La", "Si", "Si", "Si", "Si", "La", "La", "P", "P", "La", "La", "P", "P", "P", "La", "In", "In", "In", "In", "P", "P", "P", "P", "Al", "Al", "Al", "Al", "P", "P", "P", "P", "In", "In", "In", "In", "P", "P", "P", "P", "Al", "Al", "Al", "Al", "P", "P", "P", "P", "In", "In", "In", "In", "P", "P", "P", "P", "Al", "Al", "Al", "Al", "P", "P", "P", "P", "In", "In", "In", "In", "P", "P", "P", "P", "Al", "Al", "Al", "Al", "P", "P", "P", "P", "La", "La", "P", "P", "La", "La", "Si", "Si", "Si", "Si", "La", "La", "La", "La", "Si", "Si", "Si", "Si", "La", "La", "La", "La", "Si", "Si", "Si", "Si", "La", "La"], "cartesian_positions_angstrom": [[4.298, 5.659, -16.219], [0.28, 5.651, -16.211], [2.289, 3.349, -16.208], [6.295, 3.338, -16.205], [4.284, 2.768, -15.015], [0.284, 2.747, -14.998], [6.283, 0.466, -14.301], [2.309, 0.485, -14.238], [4.35, 6.424, -13.458], [0.311, 6.484, -13.475], [6.317, 4.332, -12.878], [2.259, 4.358, -12.89], [4.277, 2.197, -12.856], [0.304, 2.164, -12.811], [5.26, 7.182, -11.657], [7.88, 7.943, -10.88], [5.946, 2.504, -9.99], [2.205, 5.914, -9.946], [2.105, 2.874, -9.758], [5.85, 5.39, -9.68], [0.032, 2.019, -8.399], [4.038, 2.017, -8.309], [8.019, 6.083, -8.376], [3.965, 5.979, -8.12], [-0.007, 4.03, -7.058], [4.02, 0.03, -6.994], [0.008, 0.04, -7.008], [3.999, 3.956, -6.912], [6.03, 0.013, -5.695], [6.046, 4.007, -5.685], [2.008, 0.009, -5.695], [1.961, 4.006, -5.676], [6.018, 6.018, -4.14], [6.018, 2.006, -4.14], [2.006, 6.018, -4.14], [2.006, 2.006, -4.14], [0.0, 6.018, -2.588], [0.0, 2.006, -2.588], [4.012, 6.018, -2.588], [4.012, 2.006, -2.588], [0.0, 0.0, -1.294], [8.024, 4.012, -1.294], [4.012, 8.024, -1.294], [4.012, 4.012, -1.294], [6.018, 0.0, 0.0], [6.018, 4.012, 0.0], [2.006, 0.0, 0.0], [2.006, 4.012, 0.0], [6.018, 6.018, 1.552], [6.018, 2.006, 1.552], [2.006, 6.018, 1.552], [2.006, 2.006, 1.552], [0.0, 6.018, 3.104], [0.0, 2.006, 3.104], [4.012, 6.018, 3.104], [4.012, 2.006, 3.104], [0.0, 0.0, 4.398], [8.024, 4.012, 4.398], [4.012, 8.024, 4.398], [4.012, 4.012, 4.398], [6.017, 0.011, 5.705], [6.017, 3.989, 5.693], [2.006, 0.011, 5.705], [2.006, 3.989, 5.693], [6.016, 6.004, 7.209], [2.004, 6.004, 7.209], [6.016, 2.007, 7.277], [2.004, 2.007, 7.277], [4.01, 6.015, 8.748], [8.022, 6.015, 8.749], [4.01, 2.018, 8.843], [8.021, 2.018, 8.843], [8.022, 4.067, 10.078], [4.01, 4.067, 10.078], [4.01, 7.977, 10.091], [8.022, 7.976, 10.091], [6.015, 3.867, 11.407], [2.004, 3.866, 11.406], [2.004, 7.942, 11.458], [6.016, 7.942, 11.458], [8.02, 2.036, 12.931], [4.009, 2.035, 12.932], [6.015, 4.254, 13.563], [2.002, 4.255, 13.562], [4.008, 6.34, 13.321], [8.019, 6.341, 13.323], [2.003, 0.327, 14.871], [6.015, 0.325, 14.87], [4.01, 0.861, 16.169], [8.02, 0.86, 16.17], [6.015, 3.191, 16.215], [2.003, 3.192, 16.213], [6.013, 7.021, 17.739], [2.004, 7.021, 17.736], [8.022, 4.732, 18.035], [4.009, 4.728, 18.035], [6.016, 4.139, 19.354], [2.006, 4.143, 19.349], [8.021, 1.795, 19.261], [4.009, 1.793, 19.26], [8.021, 5.807, 21.043], [4.019, 5.799, 21.055], [6.012, 0.125, 20.923], [2.009, 0.114, 20.925], [8.02, 0.653, 22.306], [3.998, 0.66, 22.313], [6.012, 2.969, 22.426], [1.986, 2.98, 22.429]]}}, {"contact_face": "(100)", "contact_strains_percent": [0.0, -0.9], "area_angstrom2": 96.6, "formula": "Al24In24La32P54Si24", "electron_barrier_eV": 0.64, "hole_barrier_eV": 1.59, "interface_energy_J_per_m2": -0.52, "rough_electron_barriers_at_the_semiconductors_upper_and_lower_faces_from_the_field_in_its_middle_eV": [0.7, 0.58], "k_mesh": [4, 2, 1], "largest_force_eV_per_angstrom": 0.055, "relaxation_settled": true, "thickest_mixed_layer_angstrom": 0.0, "contact_atoms": 56, "contact_atoms_over_3.6_angstrom_from_the_semiconductors": 40, "structure_from_the_learned_potential": {"lattice_angstrom": [[8.024, 0.0, 0.0], [0.0, 12.035, 0.0], [-2.017, 0.646, 39.35]], "species": ["Si", "Si", "Si", "Si", "Si", "Si", "Si", "Si", "La", "La", "La", "La", "La", "La", "La", "La", "P", "P", "P", "P", "P", "P", "In", "In", "In", "In", "In", "In", "P", "P", "P", "P", "P", "P", "Al", "Al", "Al", "Al", "Al", "Al", "P", "P", "P", "P", "P", "P", "In", "In", "In", "In", "In", "In", "P", "P", "P", "P", "P", "P", "Al", "Al", "Al", "Al", "Al", "Al", "P", "P", "P", "P", "P", "P", "In", "In", "In", "In", "In", "In", "P", "P", "P", "P", "P", "P", "Al", "Al", "Al", "Al", "Al", "Al", "P", "P", "P", "P", "P", "P", "In", "In", "In", "In", "In", "In", "P", "P", "P", "P", "P", "P", "Al", "Al", "Al", "Al", "Al", "Al", "P", "P", "P", "P", "P", "P", "La", "La", "La", "La", "La", "La", "La", "La", "Si", "Si", "Si", "Si", "Si", "Si", "Si", "Si", "La", "La", "La", "La", "La", "La", "La", "La", "Si", "Si", "Si", "Si", "Si", "Si", "Si", "Si", "La", "La", "La", "La", "La", "La", "La", "La"], "cartesian_positions_angstrom": [[4.018, 2.258, -15.901], [0.006, 2.258, -15.901], [0.011, 8.467, -15.472], [4.023, 8.467, -15.472], [2.016, 7.057, -15.152], [6.028, 7.057, -15.152], [2.013, 0.996, -15.176], [6.025, 0.996, -15.176], [2.011, 4.077, -14.561], [6.022, 4.077, -14.561], [2.02, 9.986, -13.609], [6.032, 9.986, -13.609], [0.005, 6.412, -12.759], [4.016, 6.412, -12.759], [0.007, 1.681, -12.725], [4.019, 1.681, -12.725], [2.014, 4.014, -11.64], [6.025, 4.014, -11.64], [2.011, 12.032, -11.418], [6.023, 12.032, -11.418], [6.022, 8.043, -11.398], [2.01, 8.043, -11.398], [2.007, 5.976, -9.838], [6.019, 5.976, -9.838], [6.022, 10.044, -9.825], [2.01, 10.044, -9.825], [2.009, 2.054, -9.835], [6.021, 2.054, -9.835], [4.014, 6.001, -8.3], [0.002, 6.001, -8.3], [4.016, 2.036, -8.3], [0.004, 2.036, -8.301], [0.004, 10.036, -8.286], [4.016, 10.036, -8.286], [8.027, 8.037, -6.999], [4.015, 8.037, -6.999], [4.016, 12.035, -6.998], [0.004, 12.035, -6.998], [8.028, 4.02, -6.974], [4.016, 4.02, -6.974], [6.022, 0.009, -5.708], [6.022, 4.011, -5.697], [6.022, 8.014, -5.709], [2.01, 0.009, -5.708], [2.01, 4.011, -5.697], [2.01, 8.014, -5.709], [6.018, 10.03, -4.14], [6.018, 2.006, -4.14], [6.018, 6.018, -4.14], [2.006, 10.03, -4.14], [2.006, 2.006, -4.14], [2.006, 6.018, -4.14], [0.0, 10.03, -2.588], [0.0, 2.006, -2.588], [0.0, 6.018, -2.588], [4.012, 10.03, -2.588], [4.012, 2.006, -2.588], [4.012, 6.018, -2.588], [0.0, 0.0, -1.294], [0.0, 4.012, -1.294], [0.0, 8.024, -1.294], [4.012, 12.035, -1.294], [4.012, 4.012, -1.294], [4.012, 8.024, -1.294], [6.018, 0.0, 0.0], [6.018, 4.012, 0.0], [6.018, 8.024, 0.0], [2.006, 0.0, 0.0], [2.006, 4.012, 0.0], [2.006, 8.024, 0.0], [6.018, 10.03, 1.552], [6.018, 2.006, 1.552], [6.018, 6.018, 1.552], [2.006, 10.03, 1.552], [2.006, 2.006, 1.552], [2.006, 6.018, 1.552], [0.0, 10.03, 3.104], [0.0, 2.006, 3.104], [0.0, 6.018, 3.104], [4.012, 10.03, 3.104], [4.012, 2.006, 3.104], [4.012, 6.018, 3.104], [0.0, 0.0, 4.398], [0.0, 4.012, 4.398], [0.0, 8.024, 4.398], [4.012, 12.035, 4.398], [4.012, 4.012, 4.398], [4.012, 8.024, 4.398], [6.018, -0.002, 5.717], [6.018, 3.96, 5.694], [6.018, 8.06, 5.691], [2.006, -0.003, 5.717], [2.006, 3.96, 5.694], [2.006, 8.06, 5.691], [2.001, 6.012, 7.146], [6.012, 6.012, 7.146], [6.013, 10.046, 7.282], [2.001, 10.046, 7.282], [2.002, 1.98, 7.295], [6.014, 1.981, 7.295], [8.019, 6.002, 8.668], [4.007, 6.002, 8.667], [8.019, 10.017, 8.866], [4.007, 10.017, 8.866], [-0.004, 1.99, 8.884], [4.008, 1.99, 8.885], [4.009, 7.908, 10.029], [8.02, 7.908, 10.029], [4.01, 4.106, 10.045], [8.022, 4.106, 10.045], [8.021, 12.014, 10.192], [4.009, 12.014, 10.192], [6.014, 7.906, 11.393], [2.002, 7.906, 11.393], [6.016, 4.09, 11.414], [2.004, 4.091, 11.414], [6.014, 12.006, 11.668], [2.002, 12.006, 11.668], [4.004, 2.332, 12.745], [8.016, 2.332, 12.745], [4.006, 9.608, 12.773], [8.018, 9.608, 12.773], [6.012, 6.051, 13.709], [2.0, 6.051, 13.709], [6.014, 11.972, 14.621], [2.002, 11.972, 14.621], [2.002, 3.008, 15.222], [6.013, 3.008, 15.222], [2.002, 8.994, 15.196], [6.014, 8.994, 15.196], [-0.004, 7.59, 15.526], [4.008, 7.59, 15.526], [4.008, 1.75, 15.944], [8.02, 1.75, 15.944], [-0.005, 4.7, 16.939], [-0.006, 10.574, 17.098], [4.007, 4.7, 16.939], [4.005, 10.574, 17.098], [2.003, 7.666, 18.094], [2.004, 1.633, 18.294], [6.015, 7.666, 18.094], [6.016, 1.633, 18.294], [2.002, 4.712, 19.356], [2.002, 10.633, 19.489], [6.013, 4.712, 19.356], [6.013, 10.633, 19.489], [-0.005, 6.07, 19.894], [-0.005, -0.047, 20.037], [4.007, 6.07, 19.894], [4.007, -0.047, 20.037], [-0.004, 3.044, 21.106], [-0.004, 9.05, 21.301], [4.008, 3.044, 21.106], [4.008, 9.05, 21.301], [2.002, 6.143, 22.285], [2.003, -0.041, 22.467], [6.014, 6.143, 22.285], [6.014, -0.041, 22.467]]}, "structure_relaxed_in_r2scan": {"lattice_angstrom": [[8.024, 0.0, 0.0], [0.0, 12.035, 0.0], [-2.013, 0.546, 39.565]], "species": ["Si", "Si", "Si", "Si", "Si", "Si", "Si", "Si", "La", "La", "La", "La", "La", "La", "La", "La", "P", "P", "P", "P", "P", "P", "In", "In", "In", "In", "In", "In", "P", "P", "P", "P", "P", "P", "Al", "Al", "Al", "Al", "Al", "Al", "P", "P", "P", "P", "P", "P", "In", "In", "In", "In", "In", "In", "P", "P", "P", "P", "P", "P", "Al", "Al", "Al", "Al", "Al", "Al", "P", "P", "P", "P", "P", "P", "In", "In", "In", "In", "In", "In", "P", "P", "P", "P", "P", "P", "Al", "Al", "Al", "Al", "Al", "Al", "P", "P", "P", "P", "P", "P", "In", "In", "In", "In", "In", "In", "P", "P", "P", "P", "P", "P", "Al", "Al", "Al", "Al", "Al", "Al", "P", "P", "P", "P", "P", "P", "La", "La", "La", "La", "La", "La", "La", "La", "Si", "Si", "Si", "Si", "Si", "Si", "Si", "Si", "La", "La", "La", "La", "La", "La", "La", "La", "Si", "Si", "Si", "Si", "Si", "Si", "Si", "Si", "La", "La", "La", "La", "La", "La", "La", "La"], "cartesian_positions_angstrom": [[4.017, 2.414, -15.937], [0.005, 2.414, -15.937], [0.005, 8.532, -15.579], [4.017, 8.532, -15.579], [2.011, 7.075, -15.274], [6.023, 7.075, -15.274], [2.011, 1.06, -15.183], [6.023, 1.06, -15.183], [2.011, 4.152, -14.464], [6.023, 4.152, -14.464], [2.011, 10.007, -13.679], [6.023, 10.007, -13.679], [0.004, 6.368, -12.819], [4.016, 6.368, -12.819], [0.004, 1.697, -12.733], [4.016, 1.697, -12.733], [2.01, 4.003, -11.578], [6.021, 4.003, -11.578], [2.01, 12.016, -11.443], [6.022, 12.016, -11.443], [6.022, 8.006, -11.462], [2.01, 8.006, -11.462], [2.009, 5.981, -9.839], [6.02, 5.981, -9.839], [6.02, 10.013, -9.873], [2.008, 10.013, -9.873], [2.009, 2.019, -9.821], [6.02, 2.019, -9.821], [4.014, 6.008, -8.284], [0.002, 6.008, -8.284], [4.014, 2.01, -8.278], [0.002, 2.01, -8.278], [0.002, 10.018, -8.308], [4.014, 10.018, -8.308], [8.025, 8.032, -6.996], [4.014, 8.032, -6.996], [4.014, 12.01, -6.999], [0.002, 12.01, -6.999], [8.026, 4.014, -6.978], [4.014, 4.014, -6.978], [6.02, -0.0, -5.698], [6.02, 4.01, -5.688], [6.019, 8.02, -5.694], [2.008, -0.0, -5.698], [2.008, 4.01, -5.688], [2.008, 8.02, -5.694], [6.018, 10.03, -4.14], [6.018, 2.006, -4.14], [6.018, 6.018, -4.14], [2.006, 10.03, -4.14], [2.006, 2.006, -4.14], [2.006, 6.018, -4.14], [0.0, 10.03, -2.588], [0.0, 2.006, -2.588], [0.0, 6.018, -2.588], [4.012, 10.03, -2.588], [4.012, 2.006, -2.588], [4.012, 6.018, -2.588], [0.0, 0.0, -1.294], [0.0, 4.012, -1.294], [0.0, 8.024, -1.294], [4.012, 12.035, -1.294], [4.012, 4.012, -1.294], [4.012, 8.024, -1.294], [6.018, 0.0, 0.0], [6.018, 4.012, 0.0], [6.018, 8.024, 0.0], [2.006, 0.0, 0.0], [2.006, 4.012, 0.0], [2.006, 8.024, 0.0], [6.018, 10.03, 1.552], [6.018, 2.006, 1.552], [6.018, 6.018, 1.552], [2.006, 10.03, 1.552], [2.006, 2.006, 1.552], [2.006, 6.018, 1.552], [0.0, 10.03, 3.104], [0.0, 2.006, 3.104], [0.0, 6.018, 3.104], [4.012, 10.03, 3.104], [4.012, 2.006, 3.104], [4.012, 6.018, 3.104], [0.0, 0.0, 4.398], [0.0, 4.012, 4.398], [0.0, 8.024, 4.398], [4.012, 12.035, 4.398], [4.012, 4.012, 4.398], [4.012, 8.024, 4.398], [6.018, 0.015, 5.704], [6.018, 3.986, 5.692], [6.018, 8.058, 5.678], [2.006, 0.015, 5.704], [2.006, 3.986, 5.692], [2.006, 8.058, 5.678], [2.005, 6.029, 7.168], [6.017, 6.029, 7.168], [6.017, 10.049, 7.26], [2.005, 10.049, 7.26], [2.005, 2.002, 7.292], [6.017, 2.002, 7.292], [8.023, 6.058, 8.686], [4.011, 6.058, 8.686], [8.023, 10.033, 8.814], [4.011, 10.033, 8.814], [-0.001, 2.033, 8.854], [4.011, 2.033, 8.854], [4.011, 7.971, 10.057], [8.022, 7.971, 10.057], [4.011, 4.148, 10.04], [8.023, 4.148, 10.04], [8.023, 12.029, 10.116], [4.011, 12.029, 10.116], [6.016, 7.985, 11.43], [2.005, 7.985, 11.43], [6.017, 4.108, 11.396], [2.005, 4.108, 11.396], [6.017, 12.032, 11.565], [2.005, 12.032, 11.565], [4.011, 2.292, 12.695], [8.022, 2.292, 12.695], [4.01, 9.703, 12.833], [8.022, 9.702, 12.833], [6.016, 6.042, 13.703], [2.004, 6.042, 13.703], [6.016, 11.905, 14.507], [2.005, 11.905, 14.507], [2.005, 2.981, 15.176], [6.016, 2.981, 15.176], [2.004, 8.979, 15.274], [6.016, 8.979, 15.274], [-0.002, 7.546, 15.608], [4.01, 7.546, 15.608], [4.01, 1.642, 15.944], [8.022, 1.642, 15.944], [-0.002, 4.659, 16.945], [-0.002, 10.603, 17.211], [4.01, 4.659, 16.945], [4.01, 10.603, 17.211], [2.004, 7.634, 18.162], [2.004, 1.61, 18.309], [6.016, 7.634, 18.162], [6.016, 1.61, 18.309], [2.004, 4.636, 19.408], [2.004, 10.585, 19.605], [6.016, 4.636, 19.408], [6.016, 10.585, 19.605], [-0.002, 6.055, 19.971], [-0.002, -0.023, 20.154], [4.01, 6.055, 19.971], [4.01, -0.023, 20.154], [-0.002, 2.998, 21.258], [-0.002, 9.007, 21.41], [4.01, 2.998, 21.258], [4.01, 9.007, 21.41], [2.004, 6.037, 22.363], [2.004, -0.055, 22.626], [6.016, 6.037, 22.363], [6.016, -0.055, 22.626]]}}], "notes_on_the_results": {"notes": ["in cells 1 and 2 the two interfaces together are rich in the semiconductor's anions, as the search could choose among a face's endings and add atoms; a real contact with fewer to draw on could have another barrier", "in 1 of its 2 cells the two crystals have mixed, so the interface isn't abrupt: the barrier there is that of the mixed layer found, and not of the contact's own crystal and face, and the interface energy includes the heat of that reaction, as far as this thin cell and short search let it go", "the search could add or remove atoms at the chemical potentials given, as if from a reservoir, and the interface energy includes what that gained; had the two crystals been their only source, with pure elements left over or the alloy's proportions shifted, the same cells would give 0.01 J/m², or less if those elements reacted in turn", "along (001) this ordered alloy is a stack of pure planes, and the search tried only three of each face's four endings, so which parent compound's layer meets the contact, and a surplus of up to a plane, may come from that limit or from only a slight preference"]}, "run_times": ["structure search with the learned potential PET-MAD, 3 runs (108 to 158 atoms): 641 to 1,006 s each on 16 vCPUs (AMD EPYC).", "r²SCAN relaxation in our DFT code, 2 runs (108 to 158 atoms): 93 to 320 s each on 16 vCPUs (AMD EPYC).", "r²SCAN single point in our DFT code (108 atoms): 248 s on 16 vCPUs (AMD EPYC).", "r²SCAN single point in our DFT code (158 atoms): 107 s on 16 vCPUs (AMD EPYC)."]}